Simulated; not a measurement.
{"formula": "Tl2Pb3ThTe6", "space_group": "C2/m", "property": "orbital make-up of the electronic states", "method": {"name": "r²SCAN+rVV10, with Löwdin's projections of the states", "program": "our DFT code", "known_error": "In our tests on 61 crystals, our DFT code and VASP agreed within 0.05 eV on a centre and 1 point on a share nine times in ten, but another choice of orbitals often changes a share by 10 to 60% of itself, and typically moves a centre by 0.1 eV, or by 0.3 for an early metal's d and 0.7 for a metal's p."}, "notes": ["Our DFT code projects the states on free atoms' orbitals, made orthogonal by Löwdin's method, and our own script averages over energy, so counts and shares are approximate.", "A shell's centre is the mean energy of the middle 80% of its filled states, over all its element's atoms, and its marks are the means around their 10% and 90% points. Its count includes its share of the bonds, so a formally empty shell has one too.", "The shares of the highest filled and the lowest empty state are means over any states that are degenerate with them. Those within 0.3 eV can differ, since a flatter band nearby can outweigh that state.", "In reality the 5f states of Th are much changed by spin–orbit coupling and by correlation, which are left out, so their figures are only a rough guide.", "The rest of the states lies in shells that aren't named, such as most elements' outer s, or in no orbital, as between the atoms. Most metals' empty p shells aren't projected on, so their neighbours' counts and shares take in part of that weight.", "The d shell of Th is wide enough to take in part of the neighbours' states, so its weight in the filled states can be too high.", "The f shell of Th is empty in the free atom, so its count is mixed in from other states, and its weight in the filled states depends much on the projection.", "r²SCAN puts the empty f levels of Th too low, so their share of the lowest empty states can be too high.", "The remaining notes are on the crystal's structure and ground state.", "Without spin–orbit coupling, the gap in r²SCAN+rVV10 of a compound of Pb, Bi or Po can be far wider than the real one, as it is in PbTe and Bi₂Te₃.", "With spin–orbit coupling a gap in r²SCAN+rVV10 is usually too narrow, so it needn't be nearer the real one than the gap without."], "structure": {"cell": {"a": 8.106, "b": 14.019, "c": 7.938, "beta": 109.83}, "sites": [["Tl", "4g", 0, 0.1693, 0], ["Pb", "2c", 0, 0, 0.5], ["Pb", "4h", 0, 0.3378, 0.5], ["Th", "2b", 0, 0.5, 0], ["Te", "4i", 0.2696, 0, 0.2535], ["Te", "8j", 0.2398, 0.3438, 0.249]], "relaxed_in": "r²SCAN+rVV10", "starting_structure": "a calculated one from the Alexandria database"}, "values": {"filled_shells": {"Tl 6s": {"electrons_per_atom": 1.9, "centre_eV": -4.65, "lower_mark_eV": -6.3, "upper_mark_eV": -0.6}, "Tl 6p": {"electrons_per_atom": 1.2, "centre_eV": null, "lower_mark_eV": null, "upper_mark_eV": -1.2}, "Pb 6s": {"electrons_per_atom": 2.0, "centre_eV": -7.69, "lower_mark_eV": -10.1, "upper_mark_eV": -2.4}, "Pb 6p": {"electrons_per_atom": 1.7, "centre_eV": null, "lower_mark_eV": null, "upper_mark_eV": -1.4}, "Th 6d": {"electrons_per_atom": 2.4, "centre_eV": null, "lower_mark_eV": null, "upper_mark_eV": -0.7}, "Th 5f": {"electrons_per_atom": 0.6, "centre_eV": -1.38, "lower_mark_eV": -4.1, "upper_mark_eV": -0.5}, "Te 5s": {"electrons_per_atom": 1.7, "centre_eV": -10.73, "lower_mark_eV": -11.6, "upper_mark_eV": -8.1}, "Te 5p": {"electrons_per_atom": 4.4, "centre_eV": -2.1, "lower_mark_eV": -4.5, "upper_mark_eV": -0.8}}, "shares_within_0.3_eV_of_the_valence_band_top_percent": {"Te 5p": 63, "Tl 6s": 18, "Th 6d": 5, "Th 5f": 4, "Pb 6s": 4, "Pb 6p": 3, "Tl 6p": 1, "Te 5s": 1, "the rest": 1}, "shares_within_0.3_eV_of_the_conduction_band_bottom_percent": {"Pb 6p": 42, "Tl 6p": 17, "Th 5f": 14, "Te 5s": 11, "Te 5p": 7, "Th 6d": 3, "the rest": 6}, "shares_of_the_highest_filled_state_percent": {"Te 5p": 66, "Tl 6s": 21, "Th 5f": 7, "Pb 6s": 2, "Pb 6p": 2, "Te 5s": 1, "the rest": 1}, "shares_of_the_lowest_empty_state_percent": {"Pb 6p": 41, "Tl 6p": 23, "Te 5s": 15, "Te 5p": 11, "Th 5f": 5, "the rest": 5}}, "ground_state": {"method": "r²SCAN+rVV10", "program": "our DFT code", "energy_above_hull_meV_per_atom": 13, "magnetic_order": "none"}, "notes_on_the_results": {"notes": ["Part of Tl 6p lies far down, among the s bands, which pull its lower mark down to −11.0 eV, and can pull its centre too, which comes out at −3.89 eV, so neither is given as a value.", "Part of Pb 6p lies far down, among the s bands, which pull its lower mark down to −9.8 eV, and can pull its centre too, which comes out at −3.31 eV, so neither is given as a value.", "Part of Th 6d lies far down, among the s bands, which pull its lower mark down to −9.7 eV, and can pull its centre too, which comes out at −2.91 eV, so neither is given as a value.", "Energies are from the valence-band top, and states are counted down to −12 eV, or −17 for Tl 6s, Tl 6p, Pb 6s, Pb 6p, Th 6d, Te 5s and Te 5p. A shell may have gaps between its marks, so its centre is a mean and needn't be a level. Weight in a distant band can pull a mark far out, and the centre too.", "These states are calculated without spin–orbit coupling, which would split Pb 6p, Te 5p, Th 5f, Th 6d and Tl 6p, and could mix or swap the make-up of the band edges."]}, "run_times": {"this_property": ["Our DFT code, r²SCAN+rVV10 single point with density of states (12 atoms, 4×4×4 k-mesh, 648-point k-mesh for the density of states): 64 s on 16 vCPUs (AMD EPYC)."]}}